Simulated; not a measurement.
{"material": "amorphous La₆₀Ga₄₀ oxide", "nominal_atomic_percent": {"Ga": 16.0, "La": 24.0, "O": 60.0}, "how_its_cells_were_made": "The learned potential PET-MAD-S 1.6 cooled 6 melts of about 100 atoms (starting temperature 3300 to 3900 K) at 72 to 85 K/ps, with its pressure corrected to DFT's, to 45% of their starting temperature, and then to 300 K in a few ps. VASP, in r²SCAN+rVV10 without spin, then relaxed each glass's atoms and volume at 0 K. Springs kept the hot anions from pairing. So fast a quench leaves more disorder than a real glass has, and the composition may really crystallise or unmix.", "cell": "Number 3 of 6. One cell's values scatter about the glass's.", "atoms_in_the_cell": {"Ga": 16, "La": 24, "O": 60}, "structure": {"method": "A learned potential's quench, last relaxed in r²SCAN+rVV10 by our DFT code.", "cubic_cell_side_angstrom": 11.504, "positions_angstrom": {"Ga": [[4.78, 10.73, 9.48], [10.71, 4.67, 6.24], [5.44, 2.95, 2.76], [6.78, 1.01, 4.34], [3.98, 4.41, 5.47], [9.7, 4.93, 0.45], [0.7, 0.04, 8.61], [2.11, 5.03, 11.46], [7.61, 10.68, 6.69], [0.51, 8.5, 2.74], [5.84, 8.21, 2.63], [9.77, 1.95, 7.31], [2.87, 9.62, 2.64], [6.99, 8.81, 8.64], [2.07, 9.14, 8.24], [1.33, 2.61, 5.75]], "La": [[7.28, 3.13, 0.2], [1.59, 5.25, 8.13], [5.8, 11.48, 1.34], [8.41, 5.22, 8.93], [3.81, 11.11, 6.16], [9.65, 2.26, 3.68], [6.41, 2.3, 7.42], [11.49, 2.36, 10.88], [11.33, 7.97, 10.95], [11.33, 10.86, 5.13], [8.92, 11.25, 9.89], [7.69, 7.78, 0.01], [2.44, 1.92, 2.83], [5.23, 7.15, 6.62], [7.4, 4.89, 4.78], [8.67, 8.24, 4.34], [0.09, 5.13, 3.09], [3.82, 2.48, 10.44], [10.15, 7.86, 7.46], [1.78, 7.61, 5.45], [1.99, 11.04, 11.41], [4.23, 7.05, 10.28], [3.7, 6.02, 2.48], [9.47, 10.88, 1.68]], "O": [[10.26, 8.77, 2.58], [2.09, 0.99, 5.21], [1.73, 3.86, 10.09], [0.73, 3.06, 4.03], [4.68, 0.49, 8.15], [5.26, 7.45, 1.03], [4.35, 0.19, 10.99], [1.78, 6.62, 10.57], [3.39, 8.88, 6.73], [4.06, 3.85, 3.63], [6.96, 3.9, 2.6], [2.79, 3.54, 6.51], [3.73, 6.25, 8.16], [3.41, 9.41, 9.55], [10.51, 5.56, 7.82], [1.41, 10.64, 7.16], [0.74, 5.54, 5.63], [4.19, 8.61, 3.36], [0.62, 9.87, 9.53], [6.52, 7.13, 9.2], [1.98, 1.79, 0.64], [10.89, 0.25, 11.47], [6.53, 7.03, 3.86], [9.5, 7.12, 9.8], [1.05, 7.64, 7.87], [3.98, 5.06, 0.01], [8.1, 0.68, 7.73], [1.9, 4.57, 1.72], [6.22, 9.33, 7.05], [3.71, 6.18, 4.99], [1.85, 1.06, 9.56], [10.76, 6.29, 1.0], [6.36, 9.86, 10.05], [5.13, 1.27, 3.5], [10.65, 1.05, 8.7], [10.12, 3.56, 1.65], [10.94, 8.34, 5.31], [10.21, 1.26, 5.7], [6.13, 3.13, 9.65], [3.35, 11.22, 2.02], [5.63, 4.53, 6.3], [9.27, 9.38, 11.33], [8.63, 3.39, 7.49], [9.73, 4.58, 4.69], [6.18, 0.1, 5.78], [7.17, 9.36, 2.1], [8.77, 10.19, 5.36], [1.55, 9.61, 3.94], [0.03, 3.14, 6.99], [1.56, 9.06, 1.29], [7.44, 2.54, 5.09], [8.61, 9.55, 8.2], [1.52, 6.99, 3.1], [9.6, 3.8, 10.45], [7.71, 0.77, 0.11], [7.84, 0.7, 2.89], [5.12, 2.37, 1.01], [8.19, 6.84, 6.3], [10.98, 0.39, 3.12], [7.94, 5.48, 0.16]]}}, "density": {"method": "The volume that VASP's r²SCAN+rVV10 gave after the learned potential's quench.", "known_error": "It was 4% from the measured density (root mean square) in 45 oxide glasses and dense films.", "g_per_cm3": 5.9}, "thermal_conductivity": {"method": "Calculated by the harmonic theory of Allen and Feldman, in r²SCAN+rVV10 without spin, by our plane-wave PAW DFT code. That relaxed the cell's atoms again at its volume, to 0.003 eV/Å, and found its force constants by perturbation theory, at 500 eV and Γ. They were interpolated to 4×4×4 wavevectors, with the long-ranged forces of the Born charges. A mode's diffusivity sums its couplings to the others by the heat flux, and we gave that sum's delta function a Gaussian's standard deviation of 0.86 meV, which is four spacings of the lower half of the modes. The modes have Bose–Einstein statistics, and the structure is frozen at every temperature. Anharmonicity, the long free paths of sound waves, any electrons' heat and a film's interfaces are left out.", "known_error": "It usually reads low, and it failed its check on films. For about 55 bulk oxide glasses at room temperature, it gave a median 0.8 of the measured value, and 0.65 to 1.1 for eight in ten. About a quarter of those were measured as diffusivities, which we multiplied by our own heat capacities. For 19 oxide and nitride films the median was 0.8 too, but that range was 0.5 to 1.6, and it predicted the changes between one laboratory's films no better than assuming none. In–Zn and In–Ga–Zn oxides read 0.45 to 0.75, and no oxide of Hf or Zr could be checked. Other temperatures are nearly unchecked, and the cold values can be much lower still, as Si₃N₄'s was at 100 K.", "cautions": ["Some of these results are doubtful; see the notes after them."], "at_300_k_w_per_m_k": 0.719, "along_x_y_and_z_at_300_k_w_per_m_k": [0.693, 0.739, 0.725], "by_temperature_w_per_m_k": {"100 K": 0.42, "150 K": 0.546, "200 K": 0.628, "250 K": 0.682, "300 K": 0.719, "400 K": 0.763, "500 K": 0.786, "600 K": 0.799}, "notes_on_the_results": {"cautions": ["In this cell, some interpolated modes away from Γ are imaginary, and are left out."]}}, "dielectric_response": {"method": "Perturbation theory in r²SCAN+rVV10 by our DFT code, on a shifted 2×2×2 mesh, with the ions' part from the harmonic modes at Γ. One soft mode can dominate that part in a cell.", "known_error": "These weren't themselves checked against measurements. In 356 oxide cells both constants were a median 2% above those of a method in VASP, whose static constant erred by about 25% against measured oxides. That one was 1.6 to 1.8 times too high for five of nine films with much La or Zr, and only 0.4 to 0.6 of the four highest measured constants, those of Nb₂O₅, SrTa₂O₆, LaLuO₃ and a bismuth borate.", "electronic_dielectric_constant": 3.98, "static_dielectric_constant": 23.3, "mean_born_charges_e": {"Ga": 2.75, "La": 4.06, "O": -2.36}}, "run_times": ["r²SCAN+rVV10 relaxation, perturbation theory with a field and Allen–Feldman sums in our DFT code (100 atoms): 628 s on 16 vCPUs (AMD EPYC)."]}